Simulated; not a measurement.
{"formula": "CdZn3Te4", "space_group": "P-43m", "property": "a calculation that gave no result", "of": {"calculation": "a search for hops corrected by DFT", "settings": {"ion": "Te", "by": "vacancy", "directions": 1}}, "method": {"name": "a search for hops corrected by DFT, for the crystal as relaxed in r²SCAN+rVV10", "program": "UPET 0.3.1, and the DFT code"}, "notes": ["The remaining notes are on the crystal's structure and ground state.", "The gap in r²SCAN+rVV10 is typically 20 to 30% too narrow, by our tests.", "With spin–orbit coupling a gap in r²SCAN+rVV10 is usually too narrow, so it needn't be nearer the real one than the gap without."], "structure": {"cell": {"a": 6.192}, "sites": [["Cd", "1a", 0, 0, 0], ["Zn", "3c", 0, 0.5, 0.5], ["Te", "4e", 0.2598, 0.2598, 0.2598]], "relaxed_in": "r²SCAN+rVV10", "starting_structure": "an ordered model of a disordered alloy, made by putting other elements into a structure from the Materials Project or the Crystallography Open Database and relaxing it with the learned potential PET-OMat"}, "ground_state": {"method": "r²SCAN+rVV10", "program": "dft", "energy_above_hull_meV_per_atom": 11, "magnetic_order": "none"}, "notes_on_the_results": {"notes": ["No barrier is given for Te by vacancies, since DFT didn't settle the vacancy in 10 steps from the learned potential's structure. The search ran in the learned potential PET-OMat, in a supercell of 64 atoms that repeats every 12.4 Å, with the crystal's lattice held. The vacancy is made by removing Te²⁻, against a uniform background charge. As the potential relaxes it in this supercell, without DFT, the vacancy is on a single site (1 atom of Cd has moved 1.3 Å). Energies are counted from the vacancy's lowest form, and the potential's values, in the same supercell, are in brackets. Those come from structures that the potential relaxed and DFT didn't. The hop calculated in r²SCAN+rVV10 is one of 4.38 Å along ⟨110⟩, with its saddle at 1.03 eV (1.94). DFT's steps broke off before they had settled the lowest vacancy, so that energy is only the last step's, and is no result. The potential's own energies, on structures that it relaxed and DFT didn't, give 1.94 eV in this supercell. Taken as they stand, DFT's give a path in all three directions at 1.03 eV. That figure comes from a run that broke down, so it is no result. Within one search, any second potential only recalculates the energies, with no atom moved, and its figures aren't given here."]}, "run_times": {"this_calculation": ["The learned potential PET-MAD, relaxations and nudged elastic bands for a vacancy's hops (63 atoms, at least 3 paths, minima and saddles relaxed again with 255 atoms): 8.2 min on 16 vCPUs (AMD EPYC).", "The learned potential PET-OMat, relaxations and nudged elastic bands for a vacancy's hops (63 atoms, at least 3 paths, minima and saddles relaxed again with 255 atoms): 5.0 min on 16 vCPUs (Intel Xeon).", "The learned potential PET-OMat, finite-difference Hessian to precondition DFT's steps, 2 runs (63 atoms): 44 to 45 s each on 4 vCPUs (AMD EPYC).", "r²SCAN+rVV10 single point, 13 runs (63 atoms, 1 k-point, charged cell): 14 to 21 s each on 16 vCPUs (AMD EPYC), summing to 3.7 min.", "Together these used 4.6 vCPU-hours."]}}